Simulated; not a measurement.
{"formula": "FeSb2S4", "space_group": "Pnma", "property": "relaxed structure and ground state", "method": {"name": "PBE+D3", "program": "dft", "in_general": "The crystal is relaxed with density functional theory in a plane-wave PAW code, using PBE+D3, with spin. That is PBE, a GGA functional, with the D3(BJ) correction for dispersion forces. DFT starts from a learned potential's guess (PET-MAD or PET-OMat) where that lies near the starting structure, and from the starting structure too where the guess goes far. A few collinear magnetic orders are tried wherever a moment survives, and the relaxation keeps the starting symmetry unless such an order lowers it. All this is at 0 K, for perfectly ordered crystals, without zero-point energy, spin–orbit coupling or a Hubbard U."}, "values": {"volume_Å3_per_atom": 19.01, "density_g_per_cm3": 5.34, "formation_energy_eV_per_atom": -0.323, "band_gap_eV": 0.15, "least_direct_gap_eV": 0.46, "magnetic_order": "none"}, "structure": {"cell": {"a": 11.013, "b": 3.611, "c": 13.388}, "sites": [["Fe", "4c", 0.167, 0.25, 0.1592], ["Sb", "4c", 0.0335, 0.25, 0.6062], ["Sb", "4c", 0.3513, 0.25, 0.4149], ["S", "4c", 0.095, 0.25, 0.3118], ["S", "4c", 0.2163, 0.25, 0.7173], ["S", "4c", 0.2681, 0.25, 0.0132], ["S", "4c", 0.4408, 0.25, 0.5972]], "relaxed_in": "PBE+D3", "starting_structure": "a measured one from the Crystallography Open Database", "before_relaxation": {"space_group": "Pnma", "cell": {"a": 11.401, "b": 3.758, "c": 14.148}, "sites": [["Fe", "4c", 0.1834, 0.25, 0.1652], ["Sb", "4c", 0.0388, 0.25, 0.6145], ["Sb", "4c", 0.3554, 0.25, 0.4371], ["S", "4c", 0.078, 0.25, 0.3158], ["S", "4c", 0.1955, 0.25, 0.7298], ["S", "4c", 0.2764, 0.25, 0.0055], ["S", "4c", 0.4506, 0.25, 0.5954]]}}, "measured": ["Measured at an unlisted temperature: a = 11.401 Å, b = 3.758 Å and c = 14.148 Å (Lemoine et al., Acta Crystallographica C, 1991; COD 9011372). The relaxed volume is 12.2% smaller. In the measured cell, the relaxed fractional coordinates put the farthest atom 0.32 Å from its measured place. One Fe atom's 6 nearest S in the measured crystal lie at a mean of 2.53 Å, and in the relaxed one the same atoms lie at a mean of 2.29 Å. One Sb atom's 3 nearest S in the measured crystal lie at a mean of 2.48 Å, and in the relaxed one the same atoms lie at a mean of 2.53 Å. Either the calculation or the measurement may be at fault, since published coordinates are often much less sure than the cell."], "notes_on_the_results": {"notes": ["Relaxed FeSb₂S₄: space group Pnma, 28 atoms in the primitive cell, 19.01 Å³ per atom, 5.34 g/cm³", "Neighbours: Fe has 6 S at 2.19 to 2.35 Å [FeS₆ octahedron, angles 78 to 102°]. Sb1 has 6 S (3 at 2.50 to 2.54 and 3 at 3.10 to 3.33 Å) [SbS₃ trigonal pyramid]. Sb2 has 8 S at 2.59 to 3.29 Å. S1 has 1 Fe at 2.19 Å and 3 Sb (2 at 2.54 and 1 at 3.14 Å). S2 has 2 Fe at 2.35 Å and 3 Sb (1 at 2.50 and 2 at 3.29 Å). S3 has 1 Fe at 2.25 Å and 5 Sb (2 at 2.59, 2 at 3.10 and 1 at 3.33 Å). S4 has 2 Fe at 2.32 Å (102° apart) and 3 Sb (1 at 2.63 and 2 at 2.92 Å). The shortest Sb–Sb distance is 3.45 Å, Fe–Fe 3.61 Å and Fe–Sb 3.62 Å.", "Formation energy: −0.323 eV per atom, from ferromagnetic bcc Fe (space group Im-3m), rhombohedral Sb (space group R-3m) and orthorhombic S₈ (space group Fddd).", "Magnetism: no moments.", "This is the lowest state found from 17 collinear starts. With each relaxed and with the full k-points, this state lies 152 meV per Fe below parallel spins.", "Band gap (PBE+D3): 0.15 eV, indirect, from Γ to a point near k = (0.35, 0.46, 0). The least direct gap is 0.46 eV, at a point near k = (0, 0.06, 0). Here k is in the reciprocal axes of the conventional cell."]}, "run_times": {"this_calculation": ["The learned potential PET-OMat, first guess at the structure, which DFT may not use (28 atoms): 8 s on 4 vCPUs (Intel Xeon).", "PBE+D3 single point, 2 runs (28 atoms): 13 s (56 k-points, light settings) and 21 s (20 k-points, spin-polarised) on 4 vCPUs (AMD EPYC).", "PBE+D3 single point, 19 runs (spin-polarised): from 10 s (28 atoms, 56 k-points, light settings) to 35 s (56 atoms, 36 k-points, light settings) on 16 vCPUs, summing to 6.7 min.", "PBE+D3 relaxation, 8 runs: from 10 s (28 atoms, 84 k-points, 2 steps) to 2.4 min (28 atoms, 72 k-points, spin-polarised, 11 steps) on 16 vCPUs, summing to 8.4 min.", "PBE+D3 single point (28 atoms, 56 k-points, spin-polarised, light settings): 31 s on 16 vCPUs (AMD EPYC).", "PBE+D3 single point with band energies, 2 runs (28 atoms, 60 k-points): 11 s (bands at 32 k-points) and 22 s (bands at 83 k-points) on 16 vCPUs (AMD EPYC).", "PBE+D3 single point with band energies (28 atoms, 60 k-points, bands at 10 k-points): 20 s on 4 vCPUs (AMD EPYC).", "s-dftd3, D3 dispersion energies at several volumes (28 atoms): 1 s on 4 vCPUs (Intel Xeon).", "Together these used 4.4 vCPU-hours."]}}